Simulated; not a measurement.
{"formula": "TiCuZn6", "space_group": "P4/mmm", "property": "optical response and colour of a metal", "method": {"name": "r²SCAN", "program": "dft", "known_error": "In our tests on 21 metals, its reflectance near 633 nm missed the measured one by 4 percentage points in the median, but by 19 to 28 in copper, TiN and AuAl₂, and in an earlier test by 38 in VN."}, "notes": ["The spectrum is that of independent particles, without local fields or spin–orbit coupling. The free electrons' damping isn't calculated, but taken as 0.1 eV. The transitions between bands are smeared by 0.1 eV, and their lifetimes, which would smooth peaks and dips, are left out.", "A reflectance is a flat surface's at normal incidence, and the colour is that of its mirror reflection in daylight. They and ε are means over polarisations. The film is free-standing and has that mean ε, and the sunlight is AM1.5G. The sphere is far smaller than the wavelength, and a value for a range is a mean over photon energy.", "These are the figures of the magnetic order that is given, and can change much with that order. The plasma energy and colour can be far off if the moments are false.", "The lowest plasmon is taken as the first energy at which ε₁ rises through zero with an ε₂ under 2, or under 5 if that zero is sharp. The strongest peak of energy loss can lie far higher. Over 8 eV ε₁ often grazes zero, so the plasmon can be many eV wide, and another zero could have counted. Its energy hasn't been tested against measurement."], "caution": "The crystal's structure or ground state is in some doubt; see the notes after the results.", "values": {"unscreened_plasma_energy_of_free_electrons_eV": 5.21, "least_unscreened_plasma_energy_over_polarisations_eV": 3.96, "polarisation_of_plasmon_and_onset": "across c", "lowest_plasmon_eV": 13.94, "interband_onset_eV": null, "reflectance_percent": {"450 nm": 55, "550 nm": 61, "633 nm": 58, "650 nm": 60}, "permittivity_at_633_nm": {"ε1": -3.0, "ε2": 27}, "interband_ε2": {"0.5 eV": 37, "0.75 eV": 34, "1 eV": 29, "1.25 eV": 30, "1.5 eV": 33, "2 eV": 26, "3 eV": 15, "5 eV": 8.5}, "plasmonic_quality_−ε1/ε2_at_633_nm": 0.11, "colour_CIELAB": {"L*": 82, "a*": -3, "b*": 4, "C*": 5}, "sunlight_absorbed_by_an_opaque_piece_percent": 38, "daylight_through_a_10_nm_film_percent": 16, "width_of_hyperbolic_range_eV": 0.0, "absorption_of_a_small_sphere_in_water_um2_per_um3": {"400 to 700 nm": 13, "700 to 1350 nm": 4.3}, "mean_interband_ε2_from_800_to_2500_nm": 32}, "structure": {"cell": {"a": 4.028, "c": 6.844}, "sites": [["Ti", "1a", 0, 0, 0], ["Cu", "1b", 0, 0, 0.5], ["Zn", "1c", 0.5, 0.5, 0], ["Zn", "1d", 0.5, 0.5, 0.5], ["Zn", "4i", 0, 0.5, 0.2627]], "relaxed_in": "r²SCAN", "starting_structure": "a calculated one from the Alexandria database"}, "ground_state": {"method": "r²SCAN", "program": "dft", "energy_above_hull_meV_per_atom": 33, "magnetic_order": "ferromagnetic"}, "notes_on_the_results": {"notes": ["The free electrons' plasma energy is 5.21 eV (5.7 across c and 4.0 along c). The plasmon is given for light polarised across c, where the crystal conducts best. That polarisation's ε₁ first rises through zero at 1.41 eV, but with an ε₂ of 23 that is too damped to count as a plasmon. The lowest zero that is sharp, or has little loss, is the plasmon at 13.94 eV.", "Up to 8 eV, the mean ε₂ of the transitions between bands has local peaks of 38 at 1.6 eV and 19 at 3.8 eV. For light polarised across c, the ε₂ of the transitions between bands is already over 1 at 0.3 eV, the lowest energy that is looked at, so no onset is given. A clear window, in which it stays under 1 just above the plasmon, is looked for only where the plasmon lies under 5 eV.", "At 633 nm, by axis, ε is −0.92 + 19i across c and −7.2 + 42i along c. Depending on the polarisation, it reflects 54% across c and 68% along c, a contrast of 14 points.", "The absorption of a small sphere of it in water has no strong, clear peak between 0.5 and 5 eV, but rises to 48 μm² per μm³ by 5 eV. The sphere's plasmon needs ε₁ near −3.5 and a small ε₂.", "From 2.57 eV to 3.64 eV, ε₁ is negative for one polarisation and positive for another, and that is the widest of several such stretches. But to count as hyperbolic it has to be larger in size than ε₂ in both, and no such range is 0.05 eV wide. Within that stretch it comes nearest at 3.16 eV, where ε is 3.0 + 16i across c and −11 + 12i along c.", "The remaining notes are on the crystal's structure and ground state.", "DFT often gives a metal weak moments that the real one lacks, so this one's may not be real."]}, "run_times": {"this_property": ["r²SCAN single point with independent-particle optics (8 atoms, 720 k-points, 180-point k-mesh for the optics, 94 bands, k·p interpolation between the k-points, spin-polarised): 95 s on 4 vCPUs (AMD EPYC)."]}}